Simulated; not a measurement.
{"formula": "TlBaZnBr5", "space_group": "C2/c", "property": "orbital make-up of the electronic states", "method": {"name": "r²SCAN+rVV10, with Löwdin's projections of the states", "program": "our DFT code", "known_error": "In our tests on 61 crystals, our DFT code and VASP agreed within 0.05 eV on a centre and 1 point on a share nine times in ten, but another choice of orbitals often changes a share by 10 to 60% of itself, and typically moves a centre by 0.1 eV, or by 0.3 for an early metal's d and 0.7 for a metal's p."}, "notes": ["Our DFT code projects the states on free atoms' orbitals, made orthogonal by Löwdin's method, and our own script averages over energy, so counts and shares are approximate.", "A shell's centre is the mean energy of the middle 80% of its filled states, over all its element's atoms, and its marks are the means around their 10% and 90% points. Its count includes its share of the bonds, so a formally empty shell has one too.", "In our tests against measurement (in arXiv:1505.05245 and arXiv:2007.11150), r²SCAN put the d states of Zn and Cd 1.6 to 3.2 eV too high.", "Energies are from the valence-band top, and states are counted down to −17 eV. A shell may have gaps between its marks, so its centre is a mean and needn't be a level. Weight in a distant band can pull a mark far out, and the centre too.", "The shares of the highest filled and the lowest empty state are means over any states that are degenerate with them. Those within 0.3 eV can differ, since a flatter band nearby can outweigh that state.", "The rest of the states lies in shells that aren't named, such as most elements' outer s, or in no orbital, as between the atoms. At the lowest empty state it is so large that the named shells are a poor description. Most metals' empty p shells aren't projected on, so their neighbours' counts and shares take in part of that weight.", "The empty d shell of Ba is projected on for the shares, and not for the counts.", "The d shell of Ba is wide enough to take in part of the neighbours' states, so its weight in the filled states can be too high.", "These states are calculated without spin–orbit coupling, which would split Ba 5p, Br 4p and Tl 6p.", "The remaining notes are on the crystal's structure and ground state.", "Without spin–orbit coupling, the gap in r²SCAN+rVV10 of a halide of Tl or Pb is typically about 10% too narrow.", "With spin–orbit coupling a gap in r²SCAN+rVV10 is usually too narrow, so it needn't be nearer the real one than the gap without."], "values": {"filled_shells": {"Tl 6s": {"electrons_per_atom": 2.0, "centre_eV": -3.1, "lower_mark_eV": -4.1, "upper_mark_eV": -0.1}, "Tl 6p": {"electrons_per_atom": 0.7, "centre_eV": null, "lower_mark_eV": null, "upper_mark_eV": -0.9}, "Ba 5p": {"electrons_per_atom": 6.0, "centre_eV": -11.23, "lower_mark_eV": -11.8, "upper_mark_eV": -10.9}, "Zn 3d": {"electrons_per_atom": 10.0, "centre_eV": -5.43, "lower_mark_eV": -5.5, "upper_mark_eV": -4.9}, "Br 4p": {"electrons_per_atom": 5.6, "centre_eV": -1.17, "lower_mark_eV": -2.9, "upper_mark_eV": -0.3}}, "shares_within_0.3_eV_of_the_valence_band_top_percent": {"Br 4p": 82, "Tl 6s": 14, "Ba 5d": 2, "Zn 3d": 1, "the rest": 1}, "shares_within_0.3_eV_of_the_conduction_band_bottom_percent": {"Tl 6p": 41, "Ba 5d": 10, "Br 4p": 10, "the rest": 38}, "shares_of_the_highest_filled_state_percent": {"Br 4p": 75, "Tl 6s": 23, "Zn 3d": 1, "the rest": 1}, "shares_of_the_lowest_empty_state_percent": {"Tl 6p": 34, "Ba 5d": 11, "Br 4p": 8, "Tl 6s": 1, "the rest": 45}}, "structure": {"cell": {"a": 9.485, "b": 13.018, "c": 10.417, "beta": 110.75}, "sites": [["Tl", "4e", 0, 0.367, 0.25], ["Ba", "4a", 0, 0, 0], ["Zn", "4e", 0, 0.6836, 0.25], ["Br", "4e", 0, 0.1253, 0.25], ["Br", "8f", 0.1458, 0.2089, 0.6553], ["Br", "8f", 0.1536, 0.4214, 0.9407]], "relaxed_in": "r²SCAN+rVV10", "starting_structure": "a calculated one from the Alexandria database"}, "ground_state": {"method": "r²SCAN+rVV10", "program": "our DFT code", "energy_above_hull_meV_per_atom": 99, "magnetic_order": "none"}, "notes_on_the_results": {"notes": ["Part of Tl 6p lies far down, among the s bands, which pull its lower mark down to −13.7 eV, and can pull its centre too, which comes out at −3.74 eV, so neither is given as a value.", "The highest energy at which Ba 5p holds most of the states is −10.79 eV, and the next band begins 1.15 eV above that."]}, "run_times": {"this_property": ["Our DFT code, r²SCAN+rVV10 single point with density of states, 2 runs (16 atoms, 48 k-points, 384-point k-mesh for the density of states): 71 to 76 s each on 16 vCPUs (Intel Xeon).", "Of these, the runs added for the analysis of the shells (methods run: r²SCAN+rVV10) used 19 vCPU-minutes.", "Of these, the runs added for the analysis of the band edges (methods run: r²SCAN+rVV10) used 20 vCPU-minutes.", "A calculation may also rest on runs that weren't added for it."]}}